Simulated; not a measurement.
{"formula": "K3Ta2S11", "space_group": "C2/c", "property": "surface energy and band edges", "of": {"face": "(0 0 1)", "termination": "KS (out of KS2), with S (out of KS2) at 0.34 Å, K at 1.06 Å, 2 S at 1.34 Å, KS at 1.96 Å, Ta2S2 at 2.19 Å, 2 S at 2.46 Å, 4 S at 3.09 Å, 2 S at 3.72 Å, Ta2S2 at 4.00 Å, KS at 4.23 Å, 2 S at 4.84 Å, K at 5.12 Å, KS2 at 5.91 Å, KS2 at 6.22 Å and K at 7.01 Å beneath it as cut"}, "method": {"name": "r²SCAN+rVV10 on a slab, with HSE06 for the band edges that are marked so", "program": "dft", "known_error": "In our tests on ten faces, ionisation energies were on average 0.4 eV off in HSE06 and 0.8 in r²SCAN, and up to 1.1 and 1.7 too low (MgO), and seven faces' affinities 0.3 and 0.4 eV off on average, and up to 0.9 and 1.2; the surface energy is untested."}, "notes": ["The band edges are the crystal's own, and leave out the face's states in the gap.", "The cut isn't flat, but goes round some atoms.", "The cut breaks 15.8 K–S (3.23 to 3.76 Å) bonds per nm², for the two new faces together.", "The slab is bare and stoichiometric. A learned potential (PET-OMat) chose its cut and starting positions, from which r²SCAN+rVV10 relaxed it, with its middle held. A reconstruction may have been missed.", "The values leave out spin–orbit coupling.", "The remaining notes are on the crystal's structure and ground state.", "The gap in r²SCAN+rVV10 is typically 20 to 30% too narrow, by our tests."], "caution": "Some of these results are doubtful; see the notes after them.", "values": {"surface_energy_J_per_m2": 0.25, "ionisation_energy_eV": 4.97, "electron_affinity_eV": 3.07, "ionisation_energy_hse06_eV": 5.34, "electron_affinity_hse06_eV": 2.74, "gap_at_face_eV": 1.79, "filled_surface_states_above_valence_top_eV": 0.1, "tensile_surface_stress_averaged_over_directions_N_per_m": 0.1, "outer_atoms_move_out_from_slab_middle_A": {"S": -0.05, "K": -0.89}}, "structure": {"cell": {"a": 35.525, "b": 7.815, "c": 12.102, "beta": 100.4}, "sites": [["K", "8f", 0.0326, 0.1757, 0.094], ["K", "8f", 0.1174, 0.2751, 0.8296], ["K", "8f", 0.2092, 0.3466, 0.2569], ["Ta", "8f", 0.0824, 0.2021, 0.4272], ["Ta", "8f", 0.1775, 0.2151, 0.5812], ["S", "8f", 0.038, 0.4413, 0.4282], ["S", "8f", 0.0452, 0.0155, 0.8519], ["S", "8f", 0.0498, 0.3039, 0.5785], ["S", "8f", 0.1054, 0.3282, 0.269], ["S", "8f", 0.1188, 0.044, 0.5969], ["S", "8f", 0.132, 0.4527, 0.5517], ["S", "8f", 0.1405, 0.1387, 0.3543], ["S", "8f", 0.1641, 0.0952, 0.0547], ["S", "8f", 0.1838, 0.4933, 0.497], ["S", "8f", 0.2031, 0.2386, 0.7625], ["S", "8f", 0.2343, 0.1361, 0.5017]], "relaxed_in": "r²SCAN+rVV10", "starting_structure": "a measured one from the Crystallography Open Database", "slab": {"atoms": 128, "thickness_A": 23.8, "surface_cell": {"a": 7.82, "b": 18.19, "gamma": 77.6}}}, "ground_state": {"method": "r²SCAN+rVV10", "program": "dft", "energy_above_hull_meV_per_atom": 1, "magnetic_order": "none"}, "notes_on_the_results": {"notes": ["Relaxing moves K atoms by up to 1.4 Å, so the values are of a face that has rearranged, and may no longer end as it was cut.", "Another cut of this face gives 0.25 J/m²."]}, "run_times": {"this_property": ["The learned potential PET-OMat, first guess at the structure, which DFT may not use (64 atoms): 15 s on 4 vCPUs (AMD EPYC).", "The learned potential PET-OMat, screening and relaxations of candidate slabs, 4 runs: from 3.1 min (at most 128 atoms, 1 face) to 16 min (at most 128 atoms, 12 faces) on 16 vCPUs (AMD EPYC), summing to 30 min.", "r²SCAN+rVV10 relaxation in a fixed cell, 8 runs (cell with vacuum): from 43 s (64 atoms, 3 k-points, 9 steps) to 4.6 min (192 atoms, 2 k-points, 7 steps) on 16 vCPUs, summing to 19 min.", "r²SCAN+rVV10 single point, 15 runs: from 9 s (64 atoms, 2 k-points, cell with vacuum) to 8.4 min (192 atoms, 4 k-points, cell with vacuum) on 16 vCPUs, summing to 26 min.", "r²SCAN+rVV10 single point with band energies, 6 runs: from 20 s (64 atoms, 6 k-points, bands at 1 k-point) to 10 min (128 atoms, 9 k-points, bands at 9 k-points, cell with vacuum) on 16 vCPUs, summing to 29 min.", "HSE06 single point with band energies (64 atoms, 6 k-points, bands at 3 k-points): 86 s on 32 vCPUs (Intel Xeon).", "HSE06 single point, 4 runs (cell with vacuum): from 65 s (64 atoms, 2 k-points) to 6.4 min (128 atoms, 1 k-point) on 16 vCPUs, summing to 12 min.", "Together these used 32 vCPU-hours.", "These runs were for 4 cuts of its faces together."]}}